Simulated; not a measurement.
{"property": "hyperfine couplings of a paramagnetic defect, as ESR and ENDOR would see them", "host": "crystalline InGaZnO₄, with Ga and Zn ordered in rows", "formula": "InGaZnO4", "defect": "Tc on a site of Ga", "symbol": "Tc_Ga", "charge": 1, "spin_S": "3/2", "method": "Every coupling is calculated by DFT, and not measured, in the plane-wave PAW program VASP 6.6.1 (a patched build), with the tensors as in Szász, Hornos, Marsman and Gali (Phys. Rev. B 88, 075202). Each is under its method's name: the screened hybrid HSE06; DD-PBE0, an unscreened hybrid with a share of 1/ε∞ = 0.247 of exact exchange (with ε∞ from r²SCAN in our DFT code); the meta-GGA r²SCAN; or the GGA PBEsol. With less exact exchange a trapped carrier tends to spread further. The cell has 168 sites, on r²SCAN's lattice from our DFT code, with one mean-value k-point, a cutoff of 405 eV and the PAW files Ga_d_GW, In_d, O, Tc_sv_GW and Zn_GW. The starting structure and the spin came from an earlier search over sites, shapes and spins, in r²SCAN and HSE06 in our DFT code. HSE06 relaxed it at that spin, aiming at forces under 0.05 eV/Å. Each method was then made self-consistent at that one structure and spin, from HSE06's orbitals. To show the one k-point's error, which is probably smaller in the hybrids, PBEsol was also run on a 2×2×2 Monkhorst–Pack mesh. The contact term includes VASP's perturbative term for the core's polarisation at O and Tc, which VASP finds with a GGA's potential in every method. It leaves out the frozen core's polarisation at Ga, In and Zn. No zero-field splitting is given, since this method can't give one for spins on heavier atoms or on separate anions. The calculation is scalar-relativistic, with no spin–orbit coupling, and so has no g shift and no orbital term. It has no vibrations either. Nuclear spins, moments and abundances are from EasySpin's table, after Stone (IAEA INDC(NDS)-0658 and 0650). For Zn the quadrupole moment is from Stone's later table (INDC(NDS)-0833).", "lab_check": "For transition-metal guests' own nuclei, the method missed its check against 28 measured couplings: HSE06's median error in a coupling's size was 39%, with 8 within 30%. DD-PBE0's was 39%, r²SCAN's 51% and PBEsol's 48%. Even the 16 d³ and d⁵ ions of V to Fe, which have little orbital moment, were all too small in size in HSE06, by 30 to 57%. The 5 d⁷ and d⁸ ions of Co, Ni and Cu, whose orbital term is left out, were all too large, by 15 to 216%. For nuclei other than transition-metal guests' own, the method passed its check against 73 measured couplings of 45 centres: HSE06's median error in a coupling's size was 7%, with 65 within 30%. DD-PBE0's was 7%, r²SCAN's 10% and PBEsol's 19%. HSE06's median error in 16 measured quadrupole couplings' sizes was 8%, and 58 of 71 centres had the point group of their source's model. Signs weren't checked, and many of the measured values were read from abstracts or from others' tables. Another 8 measured centres have no finished calculation.", "known_error": "In tests in HSE06 on a few centres, the largest coupling of the atom with the most spin changed by up to 7% in a cell twice as large (5 centres, in SiC, AlN, Si₃N₄ and HfO₂), by up to 3% with a higher cutoff and finer grids (9 centres), and by under 1% when relaxed further (10). In the first two of those tests, weaker couplings changed by up to 11% and 6%. All of those were at the Γ point. For five more centres in smaller cells of InGaZnO₄, In₂O₃ and ZnO, three of them at a mean-value point, the higher cutoff and finer grids changed none by over 4%. In narrower gaps the spin reaches further, and the errors are larger: for Se⁺ in Si, in PBEsol, 512 sites on a mesh changed the nearest Si's coupling by about 20%, and a weaker one by over a factor of two. Each PAW file was tested on a few small radicals or free ions, against all-electron X2C in PySCF in the same functional, with the coupling's operator by our own code. Each isotope below has VASP's error in a for the worst test with s-like spin, and for the worst with pure p or d spin, whose a comes from polarisation alone, where there was such a test. Those errors are percentages of the all-electron HSE06 value, and a positive one lies on the side away from zero. With p or d spin, much of r²SCAN's and PBEsol's difference from HSE06 in a is this error in the core's treatment, so b and the atoms' spins compare the functionals more fairly. The field gradients weren't tested in that way. Quadrupole couplings of B, Zn, Ga, Ge and In may be somewhat off. Searching 47 defects again, with three times the random moves, found a state that was over 0.1 eV lower at 5 of their 154 stable charges (3%), all in oxides.", "definitions": "Couplings are for H = S·A·I, with the state's whole spin S, and include the sign of the isotope's magnetic moment. The isotropic part a is the contact term. The axial part b is half of the dipolar principal value of largest size, so an axial tensor has a + 2b along its axis and a − b across it. At g = 2, 28.0 MHz splits a line by 1 mT. Vzz is the electric field gradient's principal value of largest size, and η is |Vxx − Vyy|/|Vzz|. In the methods other than HSE06, b and Vzz are from the principal values whose axes lie nearest to HSE06's. An atom's spin is the net spin, in electrons, of all the space that is nearer to it than to any other atom, so a vacancy's is shared among its neighbours. The parts by angular momentum are those within its PAW sphere, which misses much of a diffuse orbital and can take in some of a neighbour's. Places are in Å from the defect's middle. They and the axes are in the Cartesian frame of the primitive cell below. A small v is a vacancy.", "notes": ["Another state, with S = 1/2, was relaxed too, and in HSE06 lies 0.22 eV above this one.", "Spin lies in the d shell of Tc. Except in high-spin d⁵ and octahedral d³, the missing orbital term can change its couplings by up to a factor of three, or even their sign."], "structure_in_HSE06": {"in_words": "One Tc lies on a 5-fold site of Ga, with 5 O at 1.89 to 2.09 Å.", "atoms_as_element_x_y_z_spin": ["Tc 0.00 0.00 0.00 2.33", "O 1.62 0.95 -0.18 0.14", "O 0.21 -1.94 -0.14 0.13", "O -1.57 1.16 -0.15 0.13", "O 0.01 0.01 1.96 0.11", "O 0.09 0.05 -2.08 0.04"]}, "spin_on_all_atoms_by_element": {"HSE06": {"Ga": 0.04, "In": 0.01, "O": 0.6, "Tc": 2.33, "Zn": 0.02}, "DD-PBE0": {"Ga": 0.04, "In": 0.01, "O": 0.6, "Tc": 2.33, "Zn": 0.02}, "r²SCAN": {"Ga": 0.04, "In": 0.02, "O": 0.65, "Tc": 2.26, "Zn": 0.03}, "PBEsol": {"Ga": 0.06, "In": 0.03, "O": 0.75, "Tc": 2.12, "Zn": 0.04}, "PBEsol on the mesh": {"Ga": 0.06, "In": 0.03, "O": 0.75, "Tc": 2.11, "Zn": 0.04}}, "isotopes": {"⁹⁹Tc": {"I": "9/2", "γ/2π_MHz/T": 9.629, "Q_barn": -0.129, "natural_abundance_percent": 0.0, "tests_on_radicals": {"with pure d spin": {"all_electron_a_in_HSE06_MHz": -621, "VASP's_error_percent": {"HSE06": 1, "r²SCAN": 2, "PBEsol": 0}}}}, "⁶⁹Ga": {"I": "3/2", "γ/2π_MHz/T": 10.248, "Q_barn": 0.171, "natural_abundance_percent": 60.108, "tests_on_radicals": {"with s-like spin": {"all_electron_a_in_HSE06_MHz": 1783, "VASP's_error_percent": {"HSE06": -1, "r²SCAN": -3, "PBEsol": 0}}, "with pure p spin": {"all_electron_a_in_HSE06_MHz": -310, "VASP's_error_percent": {"HSE06": 22, "r²SCAN": 31, "PBEsol": 5}}, "VASP's_error_in_b_in_HSE06_percent": -2}}, "¹¹⁵In": {"I": "9/2", "γ/2π_MHz/T": 9.386, "Q_barn": 0.77, "natural_abundance_percent": 95.71, "tests_on_radicals": {"with s-like spin": {"all_electron_a_in_HSE06_MHz": 3007, "VASP's_error_percent": {"HSE06": -3, "r²SCAN": 0, "PBEsol": 1}}, "with pure p spin": {"all_electron_a_in_HSE06_MHz": -489, "VASP's_error_percent": {"HSE06": -3, "r²SCAN": 2, "PBEsol": -2}}, "VASP's_error_in_b_in_HSE06_percent": 0}}, "¹⁷O": {"I": "5/2", "γ/2π_MHz/T": -5.774, "Q_barn": -0.0256, "natural_abundance_percent": 0.038, "tests_on_radicals": {"with s-like spin": {"all_electron_a_in_HSE06_MHz": -275, "VASP's_error_percent": {"HSE06": 3, "r²SCAN": 15, "PBEsol": 6}}, "with pure p spin": {"all_electron_a_in_HSE06_MHz": -58.8, "VASP's_error_percent": {"HSE06": 5, "r²SCAN": 69, "PBEsol": 19}}, "VASP's_error_in_b_in_HSE06_percent": 2}}, "⁶⁷Zn": {"I": "5/2", "γ/2π_MHz/T": 2.669, "Q_barn": 0.122, "natural_abundance_percent": 4.1, "tests_on_radicals": {"with s-like spin": {"all_electron_a_in_HSE06_MHz": 577, "VASP's_error_percent": {"HSE06": -2, "r²SCAN": -1, "PBEsol": 0}}, "VASP's_error_in_b_in_HSE06_percent": 3}}}, "about_the_shells": "No symmetry was imposed on the runs. The approximate point group has those of the crystal's operations that keep the nearby atoms within 0.07 Å (0.2 Å in a flexible network, if its bonds match), and the main spins and their couplings within 15%, in HSE06 or on a mesh if one was run. Spins and tensors are averaged over it, since the supercell and its k-point often have less symmetry than the defect. Where they split like nuclei by more than that, the group found is too low. A shell is the nuclei of one element that lie about as far from the defect's middle and whose principal values match within about 5% of the largest, by symmetry or by chance. Its values are their mean, and its place, neighbours and axis are those of one of them. Only the defect's own atoms, those with the most spin and the most strongly coupled are given, and none that lies nearly as close to the defect's image in the next cell. The values are for one frozen structure, whose spin can be gathered on fewer atoms than ESR finds. A real centre that hops or tunnels between like distortions shows their average, and one on another of the host's sites may differ.", "approximate_point_group": "Cs", "shells": [{"nucleus": "⁹⁹Tc", "count": 1, "role": "the defect's own and the one with the most spin in HSE06", "place_Å": "0.00 0.00 0.00", "neighbours": "5 O at 1.89 to 2.09 Å", "spin_on_each_atom": {"HSE06": 2.333, "DD-PBE0": 2.333, "r²SCAN": 2.262, "PBEsol": 2.117, "PBEsol on the mesh": 2.112}, "spin_in_its_sphere_in_HSE06": {"s": 0.009, "p": 0.013, "d": 2.195, "f": 0.002}, "isotropic_a_MHz": {"HSE06": -328, "DD-PBE0": -341, "r²SCAN": -320, "PBEsol": -209, "PBEsol on the mesh": -208}, "core's_part_of_a_in_HSE06_MHz": -77.1, "axial_b_MHz": {"HSE06": -14.9, "DD-PBE0": -14.9, "r²SCAN": -13.2, "PBEsol": -14.4, "PBEsol on the mesh": -14.4}, "principal_values_in_HSE06_MHz": [-358, -324, -303], "axis_of_b_in_HSE06": "0.69 0.40 -0.61", "quadrupole_coupling_eQVzz/h_MHz": {"HSE06": -53.4, "DD-PBE0": -53.4, "r²SCAN": -50.1, "PBEsol": -51.1, "PBEsol on the mesh": -51.2}, "η_in_HSE06": 0.19}, {"nucleus": "⁶⁹Ga", "count": 2, "place_Å": "-1.59 3.02 0.06", "from_the_nearest_atom_with_the_most_spin_Å": 3.41, "neighbours": "5 O at 1.86 to 2.21 Å", "spin_on_each_atom": {"HSE06": 0.013, "DD-PBE0": 0.012, "r²SCAN": 0.015, "PBEsol": 0.017, "PBEsol on the mesh": 0.017}, "spin_in_its_sphere_in_HSE06": {"s": 0.006, "p": 0.007, "d": 0.003}, "isotropic_a_MHz": {"HSE06": 41.0, "DD-PBE0": 40.9, "r²SCAN": 54.2, "PBEsol": 67.8, "PBEsol on the mesh": 65.6}, "axial_b_MHz": {"HSE06": 1.8, "DD-PBE0": 1.81, "r²SCAN": 1.87, "PBEsol": 1.82, "PBEsol on the mesh": 1.82}, "principal_values_in_HSE06_MHz": [44.6, 39.4, 39.0], "axis_of_b_in_HSE06": "0.18 0.97 0.15", "quadrupole_coupling_eQVzz/h_MHz": {"HSE06": 13.6, "DD-PBE0": 13.6, "r²SCAN": 12.9, "PBEsol": 11.9, "PBEsol on the mesh": 11.9}, "η_in_HSE06": 0.77}, {"nucleus": "⁶⁹Ga", "count": 1, "place_Å": "1.69 0.98 -2.53", "from_the_nearest_atom_with_the_most_spin_Å": 3.2, "neighbours": "4 O at 1.88 to 1.91 Å", "spin_on_each_atom": {"HSE06": 0.009, "DD-PBE0": 0.009, "r²SCAN": 0.011, "PBEsol": 0.013, "PBEsol on the mesh": 0.013}, "spin_in_its_sphere_in_HSE06": {"s": 0.005, "p": 0.004}, "isotropic_a_MHz": {"HSE06": 31.7, "DD-PBE0": 31.8, "r²SCAN": 41.2, "PBEsol": 51.8, "PBEsol on the mesh": 51.7}, "axial_b_MHz": {"HSE06": 1.48, "DD-PBE0": 1.49, "r²SCAN": 1.53, "PBEsol": 1.64, "PBEsol on the mesh": 1.64}, "principal_values_in_HSE06_MHz": [34.6, 30.3, 30.1], "axis_of_b_in_HSE06": "-0.58 -0.34 0.74", "quadrupole_coupling_eQVzz/h_MHz": {"HSE06": -10.3, "DD-PBE0": -10.3, "r²SCAN": -9.85, "PBEsol": -9.35, "PBEsol on the mesh": -9.35}, "η_in_HSE06": 0.51}, {"nucleus": "¹¹⁵In", "count": 2, "place_Å": "0.07 -1.89 3.13", "from_the_nearest_atom_with_the_most_spin_Å": 3.66, "neighbours": "6 O at 2.13 to 2.23 Å", "spin_on_each_atom": {"HSE06": 0.004, "DD-PBE0": 0.004, "r²SCAN": 0.005, "PBEsol": 0.007, "PBEsol on the mesh": 0.007}, "spin_in_its_sphere_in_HSE06": {"s": 0.002, "p": 0.002, "d": 0.001}, "isotropic_a_MHz": {"HSE06": 19.1, "DD-PBE0": 19.0, "r²SCAN": 27.6, "PBEsol": 39.8, "PBEsol on the mesh": 39.8}, "axial_b_MHz": {"HSE06": 1.32, "DD-PBE0": 1.33, "r²SCAN": 1.41, "PBEsol": 1.61, "PBEsol on the mesh": 1.61}, "principal_values_in_HSE06_MHz": [21.8, 17.9, 17.7], "axis_of_b_in_HSE06": "-0.03 0.72 -0.70", "quadrupole_coupling_eQVzz/h_MHz": {"HSE06": 158, "DD-PBE0": 158, "r²SCAN": 150, "PBEsol": 152, "PBEsol on the mesh": 153}, "η_in_HSE06": 0.96}, {"nucleus": "¹⁷O", "count": 2, "place_Å": "0.21 -1.94 -0.14", "from_the_nearest_atom_with_the_most_spin_Å": 1.96, "neighbours": "1 Ga at 1.87 Å, 1 Tc at 1.96 Å and 1 Zn at 2.05 Å", "spin_on_each_atom": {"HSE06": 0.132, "DD-PBE0": 0.133, "r²SCAN": 0.138, "PBEsol": 0.146, "PBEsol on the mesh": 0.146}, "spin_in_its_sphere_in_HSE06": {"s": 0.006, "p": 0.074}, "isotropic_a_MHz": {"HSE06": -16.7, "DD-PBE0": -16.7, "r²SCAN": -20.9, "PBEsol": -16.3, "PBEsol on the mesh": -15.9}, "core's_part_of_a_in_HSE06_MHz": 4.31, "axial_b_MHz": {"HSE06": 4.08, "DD-PBE0": 4.06, "r²SCAN": 3.98, "PBEsol": 3.84, "PBEsol on the mesh": 3.85}, "principal_values_in_HSE06_MHz": [-21.6, -19.9, -8.55], "axis_of_b_in_HSE06": "0.72 0.68 0.08", "quadrupole_coupling_eQVzz/h_MHz": {"HSE06": 5.05, "DD-PBE0": 5.04, "r²SCAN": 4.94, "PBEsol": 4.78, "PBEsol on the mesh": 4.77}, "η_in_HSE06": 0.02}, {"nucleus": "¹¹⁵In", "count": 1, "place_Å": "1.75 1.02 3.11", "from_the_nearest_atom_with_the_most_spin_Å": 3.72, "neighbours": "6 O at 2.15 to 2.32 Å", "spin_on_each_atom": {"HSE06": 0.004, "DD-PBE0": 0.004, "r²SCAN": 0.005, "PBEsol": 0.006, "PBEsol on the mesh": 0.006}, "spin_in_its_sphere_in_HSE06": {"s": 0.001, "p": 0.002, "d": 0.001}, "isotropic_a_MHz": {"HSE06": 11.6, "DD-PBE0": 11.6, "r²SCAN": 17.4, "PBEsol": 23.8, "PBEsol on the mesh": 25.0}, "axial_b_MHz": {"HSE06": 1.2, "DD-PBE0": 1.21, "r²SCAN": 1.28, "PBEsol": 1.47, "PBEsol on the mesh": 1.48}, "principal_values_in_HSE06_MHz": [14.0, 10.5, 10.4], "axis_of_b_in_HSE06": "0.61 0.35 0.71", "quadrupole_coupling_eQVzz/h_MHz": {"HSE06": 234, "DD-PBE0": 234, "r²SCAN": 223, "PBEsol": 226, "PBEsol on the mesh": 226}, "η_in_HSE06": 0.51}, {"nucleus": "¹⁷O", "count": 1, "place_Å": "1.62 0.95 -0.18", "from_the_nearest_atom_with_the_most_spin_Å": 1.89, "neighbours": "1 Tc at 1.89 Å and 2 Zn at 2.02 Å", "spin_on_each_atom": {"HSE06": 0.136, "DD-PBE0": 0.137, "r²SCAN": 0.147, "PBEsol": 0.156, "PBEsol on the mesh": 0.156}, "spin_in_its_sphere_in_HSE06": {"s": 0.001, "p": 0.077}, "isotropic_a_MHz": {"HSE06": -2.73, "DD-PBE0": -2.69, "r²SCAN": -7.25, "PBEsol": -1.39, "PBEsol on the mesh": -1.53}, "core's_part_of_a_in_HSE06_MHz": 4.89, "axial_b_MHz": {"HSE06": 5.84, "DD-PBE0": 5.84, "r²SCAN": 5.32, "PBEsol": 5.13, "PBEsol on the mesh": 5.14}, "principal_values_in_HSE06_MHz": [-10.4, 8.96, -6.75], "axis_of_b_in_HSE06": "0.86 0.50 -0.11", "quadrupole_coupling_eQVzz/h_MHz": {"HSE06": -5.37, "DD-PBE0": -5.36, "r²SCAN": -5.19, "PBEsol": -4.66, "PBEsol on the mesh": -4.66}, "η_in_HSE06": 0.53}, {"nucleus": "⁶⁷Zn", "count": 2, "place_Å": "1.72 2.94 0.12", "from_the_nearest_atom_with_the_most_spin_Å": 3.41, "neighbours": "4 O at 1.96 to 2.02 Å", "spin_on_each_atom": {"HSE06": 0.006, "DD-PBE0": 0.006, "r²SCAN": 0.008, "PBEsol": 0.01, "PBEsol on the mesh": 0.01}, "spin_in_its_sphere_in_HSE06": {"s": 0.003, "p": 0.003, "d": 0.002}, "isotropic_a_MHz": {"HSE06": 4.21, "DD-PBE0": 4.24, "r²SCAN": 5.69, "PBEsol": 7.49, "PBEsol on the mesh": 7.37}, "axial_b_MHz": {"HSE06": 0.31, "DD-PBE0": 0.31, "r²SCAN": 0.34, "PBEsol": 0.37, "PBEsol on the mesh": 0.36}, "principal_values_in_HSE06_MHz": [4.83, 3.92, 3.88], "axis_of_b_in_HSE06": "0.16 0.97 0.17", "quadrupole_coupling_eQVzz/h_MHz": {"HSE06": 8.12, "DD-PBE0": 8.14, "r²SCAN": 8.62, "PBEsol": 9.28, "PBEsol on the mesh": 9.32}, "η_in_HSE06": 0.76}], "agreement_between_methods": {"about": "Each is against HSE06. The overlap is 1 − Σ|s − s′|/Σ(|s| + |s′|) over all atoms, and is 1 where their spins are the same. The counts and the mean are over the shells above that have a principal value of 5 MHz or more in HSE06, and the mean is of the changes' sizes, in the principal value whose axis lies nearest to that of HSE06's largest. DD-PBE0 has nearly HSE06's share of exact exchange in this host, so their agreement is little test.", "DD-PBE0": {"overlap_of_the_atoms'_spins": 1.0, "shells_with_the_same_sign_of_a": "7 of 7", "same_strongest_shell": true, "mean_change_in_the_largest_principal_value_percent": 1}, "r²SCAN": {"overlap_of_the_atoms'_spins": 0.98, "shells_with_the_same_sign_of_a": "7 of 7", "same_strongest_shell": true, "mean_change_in_the_largest_principal_value_percent": 29}, "PBEsol": {"overlap_of_the_atoms'_spins": 0.93, "shells_with_the_same_sign_of_a": "7 of 7", "same_strongest_shell": true, "mean_change_in_the_largest_principal_value_percent": 53}}, "host_crystal": {"space_group": "P2/m", "primitive_cell_Å": ["6.6346 0.0248 0.0275", "-1.6479 2.8543 0.0000", "1.6985 0.9806 8.6074"], "supercell_matrix": [[-2, -3, 1], [0, 3, -1], [-1, -3, -1]], "nearest_image_Å": 13.2}, "run_times": ["a rough start in PBEsol or PBEsol+U, an HSE06 relaxation, and the couplings in HSE06 and then in the three other methods, and in PBEsol on a mesh, in VASP (168 atoms): 23,716 s on 32 vCPUs (Intel Xeon).", "a rough start in PBEsol or PBEsol+U and an HSE06 relaxation of the other state, in VASP (168 atoms): 16,682 s on 32 vCPUs (AMD EPYC)."]}